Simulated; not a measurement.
{"formula": "Cu2BeSiSe4", "space_group": "I-42m", "property": "lattice thermal conductivity", "of": {"temperature_K": 300}, "method": {"name": "the phonons' Boltzmann equation with three-phonon, four-phonon and isotope scattering, and wave-like tunnelling between branches, on forces from r²SCAN", "program": "The DFT code, phono3py 4.13 and FourPhonon 1.3, with our own scripts for the force constants", "known_error": "In our test of r²SCAN near 300 K on 44 crystals that are bonded in three dimensions, it lay typically 13% above single crystals' measured values and 50% above polycrystals', and one in ten was off by a factor of 2."}, "notes": ["The crystal is taken as perfectly ordered, and any mixing of its elements on one kind of site, as in a solid solution, would usually lower the conductivity, and greatly if their masses differ widely.", "The conductivity is a mean over directions, for the perfect lattice as it is at 0 K, whether or not that survives to this temperature.", "The force constants were fitted to the forces in 140 randomly displaced supercells, with Born charges found by perturbation theory with r²SCAN.", "The strongest bonds set the cubic forces' share, which says little of a loosely held atom.", "The carriers' medians are weighted by the heat that each mode carries, and that of the free path needn't be the product of the other two. These medians follow whichever modes still carry the heat, so more scattering can raise them.", "Branches are counted from the lowest at each wavevector.", "The phonons' mesh has 1,210 wavevectors, and a listed mode's share of the heat is that of all its equivalent wavevectors together. The modes nearest Γ also stand for the longer waves that the mesh misses, so their shares, and those of the lowest frequencies, depend on the mesh.", "Tunnelling between branches is in the conductivity, and is left out of the shares of the heat and of the medians.", "The grains' walls are taken to scatter every phonon. The values by axis within one grain have the bulk crystal's tunnelling.", "Wavevectors q are in the reciprocal axes of the conventional cell.", "The remaining notes are on the crystal's structure and ground state.", "Another structure of this formula, one from our own calculations in space group I-4, lies 34 meV per atom below the crystal.", "r²SCAN puts Cu's and Ag's filled d levels too high, so such a compound's gap is typically 0.6 to 1.1 eV too narrow, and can close."], "values": {"conductivity_W_per_m_K": 8.1, "conductivity_by_axis_W_per_m_K": {"a": 8.7, "b": 8.7, "c": 6.9}, "isotopically_pure_conductivity_W_per_m_K": 8.2, "conductivity_in_100_nm_grains_W_per_m_K": 4.0, "conductivity_by_axis_within_one_100_nm_grain_W_per_m_K": {"a": 4.4, "b": 4.4, "c": 3.0}, "frequency_below_which_heat_is_carried_in_100_nm_grains_cm-1": {"50%": 60, "90%": 118}, "percent_of_heat_by_the_lowest_three_branches_in_100_nm_grains": 66, "lattice_thermal_diffusivity_mm2_per_s": 4.3, "isochoric_heat_capacity_MJ_per_m3_K": 1.89, "heat_carriers": {"median_free_path_nm": 110, "median_speed_km_per_s": 2.5, "median_lifetime_ps": 42, "percent_of_heat_capacity_that_carries_half_the_heat": 0.62}, "frequency_below_which_heat_is_carried_cm-1": {"50%": 41, "90%": 98}, "percent_of_heat_by_frequency_cm-1": {"0 to 20": 18, "20 to 40": 30, "40 to 60": 25, "60 to 80": 12, "80 to 100": 6, "100 to 120": 5, "over 120": 5}, "percent_of_heat_by_branch": {"1": 32, "2": 26, "3": 24, "4": 3, "5": 2, "6": 1, "7 to 24": 11}, "modes_that_carry_the_most_heat": [{"branch": 3, "at": "q = (1/11, 0, 0)", "equivalent_wavevectors": 4, "frequency_cm-1": 26, "speed_km_per_s": 4.5, "lifetime_ps": 140, "percent_of_heat": 5.5}, {"branch": 1, "at": "q = (1/11, 0, 0)", "equivalent_wavevectors": 4, "frequency_cm-1": 17, "speed_km_per_s": 2.9, "lifetime_ps": 320, "percent_of_heat": 5.2}, {"branch": 3, "at": "q = (1/11, 0, 1/5)", "equivalent_wavevectors": 8, "frequency_cm-1": 41, "speed_km_per_s": 4.7, "lifetime_ps": 49, "percent_of_heat": 3.8}, {"branch": 1, "at": "q = (1/11, 0, 1/5)", "equivalent_wavevectors": 8, "frequency_cm-1": 18, "speed_km_per_s": 2.1, "lifetime_ps": 230, "percent_of_heat": 3.6}, {"branch": 2, "at": "q = (1/11, 0, 0)", "equivalent_wavevectors": 4, "frequency_cm-1": 17, "speed_km_per_s": 2.9, "lifetime_ps": 160, "percent_of_heat": 2.7}, {"branch": 1, "at": "q = (1/11, 1/11, 0)", "equivalent_wavevectors": 4, "frequency_cm-1": 17, "speed_km_per_s": 2.0, "lifetime_ps": 340, "percent_of_heat": 2.4}, {"branch": 2, "at": "q = (1/11, 0, 1/5)", "equivalent_wavevectors": 8, "frequency_cm-1": 25, "speed_km_per_s": 2.9, "lifetime_ps": 80, "percent_of_heat": 2.3}, {"branch": 3, "at": "q = (0, 0, 1/5)", "equivalent_wavevectors": 2, "frequency_cm-1": 29, "speed_km_per_s": 4.7, "lifetime_ps": 94, "percent_of_heat": 2.2}], "heat_capacity_weighted_anharmonic_linewidth_percent_of_frequency": 1.5, "cubic_forces_at_classical_thermal_displacements_percent_of_harmonic": 19, "four_phonon_percent_of_heat_carrying_phonons_scattering": 12, "tunnelling_percent_of_conductivity": 2}, "structure": {"cell": {"a": 5.312, "c": 11.176}, "sites": [["Cu", "4d", 0, 0.5, 0.25], ["Be", "2a", 0, 0, 0], ["Si", "2b", 0, 0, 0.5], ["Se", "8i", 0.247, 0.247, 0.1187]], "relaxed_in": "r²SCAN", "starting_structure": "a calculated one, made by putting other elements into a structure from the Materials Project or the Crystallography Open Database and relaxing it with the learned potential PET-OMat"}, "ground_state": {"method": "r²SCAN", "program": "dft", "energy_above_hull_meV_per_atom": 37, "magnetic_order": "none"}, "notes_on_the_results": {"notes": ["The conductivity would be 15% higher without four-phonon scattering, and 1% lower in the relaxation-time approximation.", "Our own correction for the longest sound waves, which phono3py's mesh samples poorly, gives 15% of the conductivity.", "Tunnelling isn't calculated again for the mean values without four-phonon scattering, with one isotope of each element and in grains, but is held at 0.13 W/(m K).", "By the fitted force constants, the lowest optical mode at Γ is 85 cm⁻¹, with 70% of its kinetic energy on Cu and 30% on Se; and the lowest mode of the waves that double the cell, at q = (1/2, 1/2, 0), is 53 cm⁻¹, moving the atoms mostly perpendicular to c, with 57% of its kinetic energy on Cu and 43% on Se.", "A separate calculation of its harmonic spectrum, by frozen waves, found no imaginary mode at its own wavevectors."]}, "run_times": {"this_property": ["Drawing of randomly displaced supercells: 2 s on 4 vCPUs (AMD EPYC).", "r²SCAN single point, 70 runs: from 11 s to 45 s (both of those: 40 atoms, 12 k-points) on 16 vCPUs (AMD EPYC), summing to 19 min.", "r²SCAN single point, 74 runs: from 16 s (24 atoms, 12 k-points) to 66 s (32 atoms, 12 k-points) on 4 vCPUs (AMD EPYC), summing to 41 min.", "r²SCAN DFPT permittivity and Born charges with their ground state (8 atoms, 147 k-points, 9×9×9 k-mesh for the density and further k-points of its own for the field's response): 42 s on 16 vCPUs (AMD EPYC).", "phono3py and FourPhonon, phonon Boltzmann transport with three-phonon scattering and randomly sampled four-phonon processes, after a fit of force constants to given forces (8 atoms, 1,210 three-phonon q-points): 2.8 min on 16 vCPUs (AMD EPYC).", "Together these used 8.7 vCPU-hours."]}}